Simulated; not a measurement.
{"formula": "CsMnF4", "space_group": "P4/n", "property": "surface energy and band edges", "of": {"face": "(1 0 0)", "termination": "half a plane of Cs, with F at 0.14 Å beneath it as cut"}, "method": {"name": "r²SCAN+U (U = 1.7 eV on Mn) on a slab", "program": "dft"}, "notes": ["The cut leaves half of one plane on each side, and a face that ends in a whole plane can have very different values.", "The cut breaks 23.8 Cs–F (3.03 to 3.46 Å) and 4.0 Mn–F (2.16 Å) bonds per nm², for the two new faces together.", "The slab is bare and stoichiometric. A learned potential (PET-OMat) chose its cut and starting positions, from which r²SCAN+U relaxed it, with its middle held.", "The remaining notes are on the crystal's structure and ground state.", "In our tests on five chlorides and bromides, the gap in r²SCAN with a U was up to 1.5 eV too narrow. We have tested no fluoride, whose gap may be several eV too narrow.", "r²SCAN+U can choose the wrong magnetic order, or give one to a crystal that really has none."], "caution": "Some of these results are doubtful; see the notes after them.", "structure": {"origin_choice": 2, "cell": {"a": 7.973, "c": 6.333}, "sites": [["Cs", "2a", 0.25, 0.75, 0], ["Cs", "2c", 0.25, 0.25, 0.0574], ["Mn", "4e", 0, 0, 0.5], ["F", "8g", 0.0033, 0.7324, 0.5517], ["F", "8g", 0.0253, 0.4653, 0.784]], "relaxed_in": "r²SCAN+U (U = 1.7 eV on Mn)", "starting_structure": "a calculated one from the Materials Project", "slab": {"atoms": 144, "thickness_A": 23.9, "surface_cell": {"a": 7.97, "b": 12.67, "gamma": 90.0}}}, "values": {"surface_energy_J_per_m2": null, "ionisation_energy_eV": null, "electron_affinity_eV": null}, "ground_state": {"method": "r²SCAN+U", "program": "dft", "energy_above_hull_meV_per_atom": 0, "magnetic_order": "ferromagnetic", "kind_of_order_is_decided_in_this_method": false}, "notes_on_the_results": {"notes": ["More than 3.5 Å below the face, neighbouring atoms move 0.5 Å against each other as the slab relaxes, so it may no longer be a piece of this crystal. So its figures are unreliable, and none is given as a value.", "In the slab's middle, the orbitals that have a U started from the crystal's own filling. Near its faces they went on from a thinner slab's, which had started from that too. The free atoms were slightly shaken. Some or all of the outer Mn ions ended in another filling than the crystal's. The outer ions' other fillings weren't searched, and one may lie lower.", "The remaining notes are on the crystal's structure and ground state.", "The magnetic order is undecided, since the lowest states are too close to rank with confidence.", "The gap depends on the order: in r²SCAN+U and on the same k-points, another state, with opposed spins and no net moment, has a gap that is 0.09 eV wider."], "on_the_method": {"known_error": "None applies, since it gives no value."}}, "run_times": {"this_property": ["The learned potential PET-OMat, first guess at the structure, which DFT may not use (24 atoms): 10 s on 4 vCPUs (AMD EPYC).", "The learned potential PET-OMat, screening and relaxations of candidate slabs, 3 runs (at most 96 atoms): from 3.1 min (1 face) to 10 min (12 faces) on 16 vCPUs, summing to 17 min.", "r²SCAN+U single point, 10 runs (spin-polarised): from 36 s (48 atoms, 24 k-points) to 7.5 min (144 atoms, 6 k-points, cell with vacuum) on 16 vCPUs (Intel Xeon), summing to 24 min.", "r²SCAN+U single point, 2 runs (24 atoms, spin-polarised): 14 s (36 k-points) and 39 s (40 k-points) on 4 vCPUs.", "r²SCAN+U relaxation in a fixed cell, 9 runs (spin-polarised): from 47 s (24 atoms, 36 k-points, 5 steps) to 11 min (144 atoms, 6 k-points, cell with vacuum, 6 steps) on 16 vCPUs (Intel Xeon), summing to 35 min.", "r²SCAN+U single point with band energies, 3 runs (spin-polarised, cell with vacuum): from 5.1 min (72 atoms, 8 k-points, bands at 17 k-points) to 26 min (144 atoms, 6 k-points, bands at 17 k-points) on 16 vCPUs (Intel Xeon), summing to 41 min.", "r²SCAN+U single point with band energies (24 atoms, 16 k-points, bands at 1 k-point, spin-polarised): 21 s on 4 vCPUs (Intel Xeon).", "HSE06 single point with band energies (24 atoms, 16 k-points, bands at 2 k-points, spin-polarised): 65 s on 16 vCPUs (AMD EPYC).", "HSE06 single point, 2 runs (48 atoms, 4 k-points, spin-polarised, cell with vacuum): 89 min to 1.7 h each on 16 vCPUs (Intel Xeon).", "Together these used 83 vCPU-hours.", "These runs were for 3 cuts of its faces together."]}}